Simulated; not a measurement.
{"formula": "Ti5VN3", "space_group": "Cmmm", "property": "Bader charges", "method": {"name": "r²SCAN, with Bader's analysis of the density", "program": "our DFT code", "known_error": "In our tests on over 100 crystals, our DFT code's and VASP's mean charges of an element differed by 0.01 e in the median, and by about 0.3 e at most, in perchlorates, where our DFT code's match a calculation with all the electrons."}, "notes": ["Sites are numbered by element in the order of the structure's list, and are given only where an element's atoms differ by 0.05 e or more.", "A Bader charge is not an oxidation state: in a salt it's usually smaller, and in an alloy it also counts how the atoms share the space.", "Our own script averages the atoms' charges, and gives any maximum of the density on a bond between two like atoms of a non-metal or metalloid to those atoms.", "Electrons between the atoms, as in an electride, count as an atom's unless the density has a maximum there.", "The remaining notes are on the crystal's structure and ground state.", "r²SCAN can give a metal moments that are too large, or that the real one lacks, and can choose the wrong order."], "caution": "The crystal's structure or ground state is in some doubt; see the notes after the results.", "values": {"mean_charges_e": {"Ti": 1.09, "V": 0.58, "N": -2.0}, "charges_of_unlike_sites_e": {"Ti1": 1.16, "Ti2": 1.09, "Ti3": 1.02, "Ti4": 1.08, "N1": -2.06, "N2": -1.97, "N3": -1.98, "N4": -2.02}, "mean_basin_volumes_Å3": {"Ti": 11.9, "V": 13.7, "N": 11.5}}, "structure": {"cell": {"a": 6.966, "b": 20.568, "c": 3.01}, "sites": [["Ti", "4g", 0.2974, 0, 0], ["Ti", "4j", 0, 0.0677, 0.5], ["Ti", "4j", 0, 0.2668, 0.5], ["Ti", "8p", 0.2054, 0.1648, 0], ["V", "4j", 0, 0.4021, 0.5], ["N", "2a", 0, 0, 0], ["N", "2c", 0.5, 0, 0.5], ["N", "4i", 0, 0.3358, 0], ["N", "4j", 0, 0.167, 0.5]], "relaxed_in": "r²SCAN", "starting_structure": "a calculated one from the Alexandria database"}, "ground_state": {"method": "r²SCAN", "program": "our DFT code", "energy_above_hull_meV_per_atom": 40, "magnetic_order": "antiferromagnetic"}, "notes_on_the_results": {"notes": ["The remaining notes are on the crystal's structure and ground state.", "In its magnetic order, a distortion strains the crystal by up to 0.4% and shifts atoms by up to 0.04 Å, which is averaged out in the structure that is given."]}, "run_times": {"this_property": ["Our DFT code, r²SCAN single point with Bader charges (36 atoms, 216 k-points, spin-polarised): 2.5 min on 16 vCPUs (Intel Xeon)."]}}